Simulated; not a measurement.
{"formula": "CsAuSe", "space_group": "Cmcm", "property": "Bader charges", "method": {"name": "r²SCAN+rVV10, with Bader's analysis of the density", "program": "our DFT code", "known_error": "In our tests on over 100 crystals, our DFT code's and VASP's mean charges of an element differed by 0.01 e in the median, and by about 0.3 e at most, in perchlorates, where our DFT code's match a calculation with all the electrons."}, "notes": ["A Bader charge is not an oxidation state: in a salt it's usually smaller, and in an alloy it also counts how the atoms share the space.", "Our own script averages the atoms' charges, and gives any maximum of the density on a bond between two like atoms of a non-metal or metalloid to those atoms.", "The values leave out spin–orbit coupling.", "The remaining notes are on the crystal's structure and ground state.", "The gap in r²SCAN+rVV10 is typically 20 to 30% too narrow, by our tests.", "With spin–orbit coupling a gap in r²SCAN+rVV10 is usually too narrow, so it needn't be nearer the real one than the gap without."], "caution": "The crystal's structure or ground state is in some doubt; see the notes after the results.", "structure": {"cell": {"a": 7.095, "b": 8.64, "c": 6.821}, "sites": [["Cs", "4c", 0, 0.3722, 0.25], ["Au", "4a", 0, 0, 0], ["Se", "4c", 0, 0.799, 0.25]], "relaxed_in": "r²SCAN+rVV10", "starting_structure": "a measured one from the Crystallography Open Database"}, "values": {"mean_charges_e": {"Cs": 0.8, "Au": -0.17, "Se": -0.63}, "mean_basin_volumes_Å3": {"Cs": 37.0, "Au": 33.1, "Se": 34.5}}, "ground_state": {"method": "r²SCAN+rVV10", "program": "our DFT code", "energy_above_hull_meV_per_atom": 0, "magnetic_order": "none"}, "notes_on_the_results": {"notes": ["The remaining notes are on the crystal's structure and ground state.", "Learned potentials relaxed some other structures of this formula and put them higher, and DFT didn't calculate them, so one may still be lower."]}, "run_times": {"this_property": ["Our DFT code, r²SCAN+rVV10 single point with Bader charges (6 atoms, 192 k-points): 16 s on 4 vCPUs (AMD EPYC)."]}}